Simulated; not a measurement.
{"formula": "MnPtCr2O8", "space_group": "Cmmm", "property": "orbital make-up of the electronic states", "method": {"name": "r²SCAN+U (U = 1.7 eV on Mn and 1 eV on Cr), with Löwdin's projections of the states", "program": "our DFT code", "known_error": "In our tests on eleven compounds of Cr to Ni, VASP's U, which acts on other orbitals than our DFT code's, gave the d states 1 to 9 points more of the valence edge, in one made the lowest empty state another band's, and moved the d states' centre up by up to 0.4 eV and the anion's p down by up to 0.6 in the five where those were compared, while another choice of orbitals often changes a share by 10 to 60% of itself."}, "notes": ["Our DFT code projects the states on free atoms' orbitals, made orthogonal by Löwdin's method, and our own script averages over energy, so counts and shares are approximate.", "A shell's centre is the mean energy of the middle 80% of its filled states, over all its element's atoms, and its marks are the means around their 10% and 90% points. Its count includes its share of the bonds, so a formally empty shell has one too.", "What a shell has below the lowest energy that is counted, as in the 2s bands of N, O and F, is left out, so its count can be short.", "Energies are from the Fermi level, and states are counted down to −12 eV. A shell may have gaps between its marks, so its centre is a mean and needn't be a level. Weight in a distant band can pull a mark far out, and the centre too.", "The U lowers the filled states of the shell that it acts on and raises the empty ones, so these figures depend on its size.", "Densities of states are of both spins, and are converged to about 5%, except beside narrow peaks and in dips. Those at the Fermi level are averaged over about 0.1 eV, so beside a steep edge they take in its tail.", "The rest of the states lies in shells that aren't named, such as most elements' outer s, or in no orbital, as between the atoms. Most metals' empty p shells aren't projected on, so their neighbours' counts and shares take in part of that weight.", "These states are calculated without spin–orbit coupling, which would split Pt 5d.", "The remaining notes are on the crystal's structure and ground state.", "r²SCAN+U can choose the wrong magnetic order, or give one to a crystal that really has none."], "caution": "The crystal's structure or ground state is in some doubt; see the notes after the results.", "values": {"filled_shells": {"Mn 3d": {"electrons_per_atom": 4.8, "centre_eV": -4.66, "lower_mark_eV": -6.9, "upper_mark_eV": -2.0}, "Pt 5d": {"electrons_per_atom": 7.4, "centre_eV": -4.69, "lower_mark_eV": -7.5, "upper_mark_eV": -1.1}, "Cr 3d": {"electrons_per_atom": 4.0, "centre_eV": -3.19, "lower_mark_eV": -6.5, "upper_mark_eV": -0.8}, "O 2p": {"electrons_per_atom": 4.9, "centre_eV": -4.01, "lower_mark_eV": -6.9, "upper_mark_eV": -1.3}}, "states_at_the_fermi_level_per_eV_per_atom": 0.25, "mean_states_per_eV_per_atom_in_ranges_from_the_fermi_level": {"−1.5 to 0 eV": 0.47, "−0.3 to 0 eV": 0.25, "0 to 0.3 eV": 0.27, "0 to 1.5 eV": 0.14}, "shares_at_the_fermi_level_percent": {"O 2p": 49, "Cr 3d": 36, "Pt 5d": 8, "Mn 3d": 4, "the rest": 3}, "states_at_the_fermi_level_per_eV_per_atom_of_its_element": {"Mn 3d": 0.11, "Pt 5d": 0.25, "Cr 3d": 0.53, "O 2p": 0.18}}, "structure": {"cell": {"a": 6.266, "b": 6.323, "c": 5.938}, "sites": [["Mn", "2a", 0, 0, 0], ["Pt", "2d", 0, 0, 0.5], ["Cr", "4l", 0, 0.5, 0.2449], ["O", "4g", 0.3032, 0, 0], ["O", "4h", 0.3102, 0, 0.5], ["O", "8n", 0, 0.1959, 0.2389]], "relaxed_in": "r²SCAN+U (U = 1.7 eV on Mn and 1 eV on Cr)", "starting_structure": "a calculated one from the Alexandria database"}, "ground_state": {"method": "r²SCAN+U", "program": "our DFT code", "energy_above_hull_meV_per_atom": 11, "magnetic_order": "ferrimagnetic"}, "notes_on_the_results": {"notes": ["Within 1.5 eV of the Fermi level the density of states, per eV and atom and averaged over about 0.1 eV, is highest (0.80) at the lower end of that range. Within 1.5 eV of the Fermi level it is lowest (0.006) at +0.95 eV.", "The remaining notes are on the crystal's structure and ground state.", "The electrons with a U may settle in several states, and this is the lowest that a search found in this cell.", "The crystal comes out as a metal with its U, which suits insulators: a U favours moments, and an order of charges or orbitals that would open a gap can be missed."]}, "run_times": {"this_property": ["Our DFT code, r²SCAN+U single point with density of states (12 atoms, 384 k-points, 2,475-point k-mesh for the density of states, spin-polarised): 57 s on 16 vCPUs (AMD EPYC)."]}}